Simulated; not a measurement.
{"formula": "YBiO4", "space_group": "P2/c", "property": "point defect", "of": {"defect": "interstitial O"}, "method": {"name": "HSE06 supercell at one k-point, with the atoms held where r²SCAN left them after a search in PBEsol, and corrected for its size", "program": "VASP 6.6.1, with our DFT code for the band gap and the permittivities, and pydefect 0.10.1 for the correction"}, "notes": ["Charges from +2 to −2 were calculated, in a supercell of 72 atoms whose images lie 9.6 Å apart. There, at one mean-value k-point, away from Γ, VASP relaxed 16 defect structures with PBEsol, and then, with r²SCAN, the best at each charge that the defect held. A relaxation stops, often at its first step in the second functional, once it is predicted to gain under 4 meV more in the first or 8 meV in the second, and that gain is counted. One that runs out of steps may have up to 50 meV left. The size correction (after Kumagai and Oba) uses a static permittivity of 18 to 32 by axis.", "Only its likeliest places were calculated, so a lower one may have been missed. Only the nearest neighbours are listed, so longer bonds may be left out.", "The remaining notes are on the crystal's structure and ground state.", "The gap in r²SCAN is typically 20 to 30% too narrow, by our tests."], "caution": "Some of these results are doubtful; see the notes after them.", "values": {"host_band_gap_eV": 2.16, "stable_charges": [2, 0], "transition_levels": [{"charges": "+2/0", "above_valence_band_eV": 1.32, "below_conduction_band_eV": 0.84}]}, "structure": {"cell": {"a": 5.251, "b": 5.509, "c": 5.469, "beta": 94.39}, "sites": [["Y", "2e", 0, 0.2341, 0.25], ["Bi", "2f", 0.5, 0.7147, 0.25], ["O", "4g", 0.2442, 0.0593, 0.5709], ["O", "4g", 0.2529, 0.4508, 0.9779]], "relaxed_in": "r²SCAN", "starting_structure": "a calculated one, made by putting other elements into a structure from the Materials Project or the Crystallography Open Database and relaxing it with the learned potential PET-OMat"}, "ground_state": {"method": "r²SCAN", "program": "our DFT code", "energy_above_hull_meV_per_atom": 0, "magnetic_order": "none"}, "notes_on_the_results": {"notes": ["VASP then ran HSE06 on four of the defect's structures and on the perfect cell, with the atoms held. Those are the states that were stable in r²SCAN or might become so, and the hybrid hasn't tested any other charge. The valence-band top is the perfect cell's highest level, moved by r²SCAN's step from its k-point to the true top, and the gap of 2.2 eV is HSE06's by our DFT code. These values leave out spin–orbit coupling, which widens the ground state's gap by 0.03 eV.", "As the Fermi level rises through the gap, the defect's charge goes from +2 to 0. (+2/0) lies 1.32 eV above the valence-band top and 0.84 eV below the conduction-band bottom. It takes more than one electron at once (negative U), and there the charge +1 lies 0.19 eV higher. No negative state was found to be stable in the gap (though the crossing (0/−1) lies only 0.19 eV inside the conduction band).", "Counting from the valence-band top, the study from r²SCAN's energies, in the same gap, has (+2/0) at 1.23 eV.", "At a charge of 0, it has 1 O at 1.48 Å. At a charge of +2, it has 2 O at 1.44 to 1.50 Å.", "At a charge of +2, HSE06 leaves a force of 1.6 eV/Å, net of any in the perfect cell, on an atom, so that state might gain up to some tenths of an eV by relaxing."], "on_the_method": {"known_error": "This sort of defect wasn't checked systematically, but donors' levels deeper than 0.1 eV were 0.3 eV from measured ones on average, and anion vacancies' 0.5 eV."}}, "run_times": {"this_property": ["Our DFT code, r²SCAN single point (12 atoms, 60 k-points): 5 s on 4 vCPUs (Intel Xeon 6975P-C).", "Our DFT code, HSE06 single point with band energies (12 atoms, 90 k-points, bands at 1 k-point): 70 s on 16 vCPUs (AMD EPYC).", "Our DFT code, r²SCAN single point with band energies (12 atoms, 126 k-points, bands at 4 k-points): 10 s on 4 vCPUs (AMD EPYC).", "Our DFT code, r²SCAN DFPT Γ-point phonons, permittivity and Born charges with their ground state (12 atoms, 150 k-points, further k-points of its own for the field's response): 2.1 min on 16 vCPUs (AMD EPYC).", "pydefect, finite-size charge corrections, 18 runs: 2 to 4 s each on 4 vCPUs, summing to 55 s.", "Its runs, timed or not, include those on the perfect crystal, and the semilocal search for the defect's structures."]}}